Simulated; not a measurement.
{"formula": "BaSrCa2In2", "space_group": "P-3m1", "property": "magnetic moments under pressure", "method": {"name": "r²SCAN, from cells of slightly less and more volume with the shape and atoms relaxed, at 0 K", "program": "dft", "known_error": "In our tests of r²SCAN on three strongly magnetic metals, the net moment's fall with pressure was within 12% of the measured one in two of them, but three times too small in YFe₂, and in 29 crystals whose d ln m/d ln V was 1 or more, another meta-GGA found no magnetic order in half, and typically differed by a factor of two in the rest."}, "caution": "Some of these results are doubtful; see the notes after them.", "values": {"log_moment_slope_with_log_volume": null, "hydrostatic_bulk_modulus_GPa": 16.2}, "structure": {"cell": {"a": 5.684, "c": 7.98}, "sites": [["Ba", "1a", 0, 0, 0], ["Sr", "1b", 0, 0, 0.5], ["Ca", "2d", "1/3", "2/3", 0.2837], ["In", "2d", "1/3", "2/3", 0.7315]], "relaxed_in": "r²SCAN", "starting_structure": "a calculated one from the Alexandria database"}, "ground_state": {"method": "r²SCAN", "program": "dft", "energy_above_hull_meV_per_atom": 59, "magnetic_order": "ferromagnetic", "kind_of_order_is_decided_in_this_method": false}, "notes_on_the_results": {"notes": ["With 2% less and more volume (steps of 0.02 in ln V), and the shape and atoms relaxed, in the same magnetic order, the pressure changes by +0.32 and −0.32 GPa, which is a bulk modulus of 16.2 GPa. Each 1% of volume changes a by 0.10% and c by 0.79%.", "The integral of the spin density's size, which is 0.26 μB per atom, changes by −5.38% when squeezed and by +2.61% when stretched. Those make no single slope, as where the spin state changes. The squeezed side alone gives a d ln m/d ln V of 2.69 and the stretched side 1.30, and neither counts as a result.", "The remaining notes are on the crystal's structure and ground state.", "The magnetic order is undecided, since a rougher run with opposed spins, which are slight within the atomic spheres, ended near or below parallel spins and wasn't followed up. DFT often gives a metal weak moments that the real one lacks, so this one's may not be real."]}, "run_times": {"this_property": ["r²SCAN relaxation in a fixed cell, 7 runs (6 atoms, 525 k-points, spin-polarised): from 18 s (1 step) to 35 s (4 steps) on 16 vCPUs (Intel Xeon), summing to 3.1 min."]}}